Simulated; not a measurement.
{"formula": "Ba2CrS3", "space_group": "Pnma", "property": "lattice thermal conductivity", "of": {"temperature_K": 600}, "method": {"name": "the phonons' Boltzmann equation with three-phonon, four-phonon and isotope scattering but none by electrons or spins, and wave-like tunnelling between branches, on forces from r²SCAN+rVV10", "program": "The DFT code, phono3py 4.13 and FourPhonon 1.3, with our own scripts for the force constants", "known_error": "In our tests near 300 K, some in PBEsol, crystals that were too anharmonic for this method or had imaginary modes came out at 0.3 to 4 times the measured value."}, "notes": ["The crystal is taken as perfectly ordered, and any mixing of its elements on one kind of site, as in a solid solution, would usually lower the conductivity, and greatly if their masses differ widely.", "An element's sites are numbered in the order in which the structure lists them.", "The supercells' electrons are smeared by 0.2 eV, which weakens any anomaly that comes from the Fermi surface.", "Wavevectors q are in the reciprocal axes of the conventional cell.", "The remaining notes are on the crystal's structure and ground state.", "Without a U, r²SCAN+rVV10 can turn an insulating sulfide or selenide with moments into a metal, as r²SCAN did GaV₄S₈ in our tests, though most such metals had no gap in HSE06 either.", "r²SCAN+rVV10 can give a metal moments that are too large, or that the real one lacks, and can choose the wrong order.", "r²SCAN puts the magnetic metals Cr, Fe and Co too low in energy beside many of their compounds, so this crystal's energy above the hull may be too high."], "caution": "Some of these results are doubtful; see the notes after them.", "values": {"conductivity_W_per_m_K": null}, "structure": {"cell": {"a": 8.643, "b": 4.4, "c": 16.87}, "sites": [["Ba", "4c", 0.0923, 0.25, 0.2108], ["Ba", "4c", 0.2408, 0.25, 0.955], ["Cr", "4c", 0.121, 0.25, 0.6318], ["S", "4c", 0.1713, 0.25, 0.7708], ["S", "4c", 0.3681, 0.25, 0.5688], ["S", "4c", 0.4798, 0.25, 0.1051]], "relaxed_in": "r²SCAN+rVV10", "starting_structure": "a guess, made by putting other elements into another crystal's structure, and relaxing or resizing it with learned potentials"}, "ground_state": {"method": "r²SCAN+rVV10", "program": "dft", "energy_above_hull_meV_per_atom": 60, "magnetic_order": "antiferromagnetic", "kind_of_order_is_decided_in_this_method": false}, "notes_on_the_results": {"notes": ["The conductivity isn't settled, since in displacements as large as thermal motion's at 600 K the cubic forces are 31.9% of the harmonic ones, and we trust force constants of the lattice at rest only up to 30%. Its phonons' widths are on average 4.6% of their frequencies. The fitted force constants give no imaginary phonon.", "The solution itself came to 0.97 W/(m K), as a mean over directions. That and the figures below may be far off, and count as no values. In our tests, crystals that were too anharmonic mostly came out at 0.4 to 0.9 times their measured conductivities, but CuI at 4 times. The force constants were fitted to the forces in 58 randomly displaced supercells, without the long-range forces of Born charges, which need a gap.", "By direction, the solution came to 0.84 W/(m K) along a, 1.33 along b and 0.73 along c.", "The forces are those of the antiferromagnetic state that was calculated, at 0 K. Heat that the spins carry is left out, and so is their scattering of phonons. That scattering would lower the lattice's part, above all where the spins are disordered. In r²SCAN+rVV10 the crystal has no gap, or one of under 0.1 eV. Heat that electrons carry, which is most of a good metal's, is left out, and so is their scattering of phonons. In our test, InAs, InSb and black phosphorus, whose calculated gaps are under 0.1 eV, came within 13% of their measured conductivities. Cu, TiC and θ-TaN came within 15% of the lattice's part in published calculations that have that scattering, but W was 4 times as high. Al was about 2 to 3.5 times as high as published even without it. TiN, HfN, TaC and NbC, which were checked for their high values, were 4 to 9 times as high as published lattice parts.", "The heat capacity is 1.53 MJ/(m³ K). In displacements as large as classical thermal motion's, the cubic forces are 32% of the harmonic ones. The strongest bonds set that figure, which says little of a loosely held atom. Over all the modes, most of which carry little heat, the phonons' widths are on average 4.6% of their frequencies. Four-phonon collisions make 12% of the scattering of those that carry the heat.", "Half of the heat is carried by phonons below 39 cm⁻¹, and nine tenths below 115, in a spectrum that reaches 316 and whose widest gap runs from 142 to 165. Half is carried by free paths of over 12 nm, in modes that hold 1.0% of the heat capacity. Half is carried by phonons that are faster than 2.0 km/s, and half by those that live longer than 5.1 ps. These medians follow whichever modes still carry the heat, so more scattering can raise them.", "By frequency, in steps of 25 cm⁻¹ from zero, the shares of the heat are 23, 39, 20, 7, 3, 2, 0, 1 and 1%, with 4% above 225. By branch, counted from the lowest at each wavevector, the first 6 carry 22, 17, 15, 5, 10 and 3%, and the other 66 together 27%.", "These are the 8 modes with the largest shares of the heat on this mesh of 273 wavevectors, each with its number of equivalent wavevectors, its frequency, speed and lifetime, and their joint share: branch 3 at q = (1/7, 0, 0), ×2, 21 cm⁻¹, 3.8 km/s, 23 ps, 3.4%; branch 5 at q = (1/7, 0, 1/3), ×4, 35 cm⁻¹, 3.8 km/s, 9.7 ps, 2.9%; branch 3 at q = (0, 1/13, 0), ×2, 25 cm⁻¹, 4.1 km/s, 15 ps, 2.6%; branch 5 at q = (0, 1/13, 1/3), ×4, 35 cm⁻¹, 3.8 km/s, 7.6 ps, 2.2%; branch 5 at q = (1/7, 1/13, 1/3), ×8, 42 cm⁻¹, 3.6 km/s, 4.4 ps, 2.0%; branch 1 at q = (1/7, 1/13, 1/3), ×8, 21 cm⁻¹, 2.1 km/s, 12 ps, 1.9%; branch 1 at q = (0, 0, 1/3), ×2, 15 cm⁻¹, 2.2 km/s, 28 ps, 1.9%; branch 1 at q = (1/7, 0, 0), ×2, 13 cm⁻¹, 2.3 km/s, 35 ps, 1.8%. The modes nearest Γ also stand for the longer waves that the mesh misses, so their shares, and those of the lowest frequencies, depend on the mesh.", "It would be 13% higher without four-phonon scattering, the same with one isotope of each element, and 1% lower by relaxation times, which treat every collision as resisting the flow. Tunnelling between modes gives 19% of it, or 0.18 W/(m K), which is left out of the shares of the heat above. Our own correction for the longest sound waves, which phono3py's mesh samples poorly, gives 11% of the conductivity. In grains of 100 nm, whose walls scatter every phonon, it is 0.84 W/(m K), or 87% as much. That includes 0.18 W/(m K) of tunnelling, which was calculated again with the walls' scattering added to the modes' widths. Of the heat in those grains, tunnelling aside, half is carried below 43 cm⁻¹ and nine tenths below 123, and the lowest three branches carry 49%. With tunnelling, the conductivity within such a grain is 0.70 W/(m K) along a, 1.20 along b and 0.62 along c. Tunnelling isn't calculated again for the mean values without four-phonon scattering and with one isotope of each element, but is held at 0.18 W/(m K).", "By the fitted force constants, the lowest optical mode at Γ is 39 cm⁻¹, moving the atoms mostly along a, with 75% of its kinetic energy on Ba (63% on Ba1 and 11% on Ba2) and 18% on S (14% on S1); and the lowest mode of the waves that double the cell, at q = (0, 0, 1/2), is 22 cm⁻¹, moving the atoms mostly along a, with 67% of its kinetic energy on Ba (35% on Ba1 and 32% on Ba2), 22% on S and 12% on Cr. Under 40 cm⁻¹ the fit can be off by tens of cm⁻¹, and can hide a weak instability. A mode can be low because its atoms are heavy, so these shares needn't show which atom is held most loosely.", "At 600 K its phonons are strongly damped. Heat then also shifts their frequencies, which is left out, and can change the value by a third or more.", "A separate calculation of its harmonic spectrum, by frozen waves, found no imaginary mode at its own wavevectors.", "The remaining notes are on the crystal's structure and ground state.", "The magnetic order is undecided, since the lowest states are too close to rank with confidence."]}, "run_times": {"this_property": ["Drawing of randomly displaced supercells: 2 s on 4 vCPUs (AMD EPYC).", "r²SCAN+rVV10 single point, 62 runs (spin-polarised): from 56 s (72 atoms, 12 k-points) to 12 min (120 atoms, 16 k-points) on 16 vCPUs, summing to 4.9 h.", "phono3py and FourPhonon, phonon Boltzmann transport with three-phonon scattering and randomly sampled four-phonon processes, after a fit of force constants to given forces (24 atoms, 273 three-phonon q-points): 4.9 min on 16 vCPUs (Intel Xeon).", "Together these used 79 vCPU-hours."]}}